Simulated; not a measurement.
{"formula": "Mg3Cu8In", "space_group": "P3m1", "property": "optical response and colour of a metal", "method": {"name": "r²SCAN", "program": "dft", "known_error": "In our tests on 21 metals, its reflectance near 633 nm missed the measured one by 4 percentage points in the median, but by 19 to 28 in copper, TiN and AuAl₂, and in an earlier test by 38 in VN."}, "notes": ["The spectrum is that of independent particles, without local fields or spin–orbit coupling. The free electrons' damping isn't calculated, but taken as 0.1 eV. The transitions between bands are smeared by 0.1 eV, and their lifetimes, which would smooth peaks and dips, are left out.", "A reflectance is a flat surface's at normal incidence, and the colour is that of its mirror reflection in daylight. They and ε are means over polarisations. The film is free-standing and has that mean ε, and the sunlight is AM1.5G. The sphere is far smaller than the wavelength, and a value for a range is a mean over photon energy.", "r²SCAN puts the filled d bands of Cu too high, so any transitions from them begin too low, in a true metal by some tenths of an eV.", "The lowest plasmon is taken as the first energy at which ε₁ rises through zero with an ε₂ under 2, or under 5 if that zero is sharp. The strongest peak of energy loss can lie far higher. Over 8 eV ε₁ often grazes zero, so the plasmon can be many eV wide, and another zero could have counted. Its energy hasn't been tested against measurement."], "structure": {"cell": {"a": 4.94, "c": 8.01}, "sites": [["Mg", "1a", 0, 0, 0], ["Mg", "1a", 0, 0, 0.3775], ["Mg", "1b", "1/3", "2/3", 0.5012], ["Cu", "1c", "2/3", "1/3", 0.4356], ["Cu", "1c", "2/3", "1/3", 0.9392], ["Cu", "3d", 0.4975, 0.5025, 0.1893], ["Cu", "3d", 0.8355, 0.1645, 0.686], ["In", "1b", "1/3", "2/3", 0.8756]], "relaxed_in": "r²SCAN", "starting_structure": "a calculated one from the Alexandria database"}, "values": {"unscreened_plasma_energy_of_free_electrons_eV": 5.45, "least_unscreened_plasma_energy_over_polarisations_eV": 4.4, "polarisation_of_plasmon_and_onset": "across c", "lowest_plasmon_eV": 11.51, "interband_onset_eV": null, "reflectance_percent": {"450 nm": 64, "550 nm": 67, "633 nm": 72, "650 nm": 73}, "permittivity_at_633_nm": {"ε1": -14, "ε2": 12}, "interband_ε2": {"0.5 eV": 164, "0.75 eV": 85, "1 eV": 51, "1.25 eV": 22, "1.5 eV": 12, "2 eV": 12, "3 eV": 8.3, "5 eV": 4.6}, "plasmonic_quality_−ε1/ε2_at_633_nm": 1.1, "colour_CIELAB": {"L*": 86, "a*": 1, "b*": 3, "C*": 4}, "sunlight_absorbed_by_an_opaque_piece_percent": 22, "daylight_through_a_10_nm_film_percent": 30, "width_of_hyperbolic_range_eV": 0.0, "absorption_of_a_small_sphere_in_water_um2_per_um3": {"400 to 700 nm": 19, "700 to 1350 nm": 2.2}, "mean_interband_ε2_from_800_to_2500_nm": 57}, "ground_state": {"method": "r²SCAN", "program": "dft", "energy_above_hull_meV_per_atom": 3, "magnetic_order": "none"}, "notes_on_the_results": {"notes": ["The free electrons' plasma energy is 5.45 eV (5.9 across c and 4.4 along c). The plasmon is given for light polarised across c, where the crystal conducts best. With the transitions between bands, the lowest plasmon lies at 11.51 eV, where that polarisation's ε₁ rises through zero and ε₂, with the free electrons' part, is 1.1.", "For light polarised across c, the ε₂ of the transitions between bands is already over 1 at 0.3 eV, the lowest energy that is looked at, so no onset is given. A clear window, in which it stays under 1 just above the plasmon, is looked for only where the plasmon lies under 5 eV.", "At 633 nm, depending on the polarisation, it reflects 69% across c and 79% along c, a contrast of 10 points.", "The absorption of a small sphere of it in water has no strong, clear peak between 0.5 and 5 eV, but rises to 115 μm² per μm³ by 5 eV. The sphere's plasmon needs ε₁ near −3.5 and a small ε₂.", "From 0.34 eV to 0.45 eV, ε₁ is negative for one polarisation and positive for another. But to count as hyperbolic it has to be larger in size than ε₂ in both, and no such range is 0.05 eV wide. Within that stretch it comes nearest at 0.39 eV, where ε is −312 + 302i across c and 7.2 + 236i along c."]}, "run_times": {"this_property": ["r²SCAN single point with independent-particle optics (12 atoms, 450 k-points, 152 bands, k·p interpolation between the k-points): 3.9 min on 4 vCPUs (Intel Xeon)."]}}